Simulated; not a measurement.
{"series": "Ions by the loss of NH2 from Ge(NH2)2X2, in the gas", "what_changes": "the ligand X", "about": "These values are gathered from the members' own records, and the series may have further members that aren't given here. A pair of members is compared in the methods that have both. The methods disagree on it if two put it in opposite orders, each by more than any stated margin, and it's otherwise too close to tell if one is within that margin. Signs are counted likewise. A percentage is null where the mean size is within the margin. Agreement between methods doesn't show that they're right.", "quantities": [{"quantity": "the threshold at 0 K of dissociative attachment, with the electron on what is lost, in eV", "methods_and_checks": ["A threshold is the least energy that an electron has to bring for the parts at rest, with no barrier or resonance calculated, and a negative one means that the step gives out energy. Single points in PySCF, in a triple-zeta basis with diffuse functions (quadruple zeta for CCSD(T)), on ωB97X-D3(BJ) structures, with a shared spin–orbit shift and, unless the value is vertical, zero-point energy. A member may never have been made. Each ion has the lowest form that any start reached. Other isomers weren't searched for, and may lie lower. Thresholds of attachment aren't checked against measurements."], "members": [{"member": "e⁻ + GeH2(NH2)2 → GeH2(NH2) + NH2⁻ (X = H)", "ωB97M-V": 2.9, "PBE0-D3(BJ)": 2.91, "r²SCAN-D4": 2.79, "B2GP-PLYP-D3(BJ)": 2.94, "CCSD(T)": 2.92}, {"member": "e⁻ + GeMe2(NH2)2 → GeMe2(NH2) + NH2⁻ (X = Me)", "ωB97M-V": 3.05, "PBE0-D3(BJ)": 3.05, "r²SCAN-D4": 2.93, "B2GP-PLYP-D3(BJ)": 3.07, "CCSD(T)": 3.08}, {"member": "e⁻ + GeF2(NH2)2 → GeF2(NH2) + NH2⁻ (X = F)", "ωB97M-V": 3.12, "PBE0-D3(BJ)": 3.13, "r²SCAN-D4": 2.98, "B2GP-PLYP-D3(BJ)": 3.17, "CCSD(T)": 3.21}, {"member": "e⁻ + GeCl2(NH2)2 → GeCl2(NH2) + NH2⁻ (X = Cl)", "ωB97M-V": 2.93, "PBE0-D3(BJ)": 2.93, "r²SCAN-D4": 2.8, "B2GP-PLYP-D3(BJ)": 2.97, "CCSD(T)": 3.0}], "agreement": {"margin": 0.05, "all methods": {"on_each_member's_sign": {"agree": 4, "disagree": 0}, "on_each_pair's_order": {"agree": 4, "disagree": 0, "too_close_to_tell": 2}}, "PBE0-D3(BJ) against ωB97M-V": {"on_each_member's_sign": {"agree": 4, "disagree": 0}, "on_each_pair's_order": {"agree": 5, "disagree": 0, "too_close_to_tell": 1}, "mean_difference": 0.005, "mean_absolute_difference_as_percent_of_the_mean_size": 0.2, "mean_absolute_difference_in_changes_between_members_as_percent_of_their_mean_size": 5.1}, "r²SCAN-D4 against ωB97M-V": {"on_each_member's_sign": {"agree": 4, "disagree": 0}, "on_each_pair's_order": {"agree": 4, "disagree": 0, "too_close_to_tell": 2}, "mean_difference": -0.125, "mean_absolute_difference_as_percent_of_the_mean_size": 4.2, "mean_absolute_difference_in_changes_between_members_as_percent_of_their_mean_size": 12.8}, "B2GP-PLYP-D3(BJ) against ωB97M-V": {"on_each_member's_sign": {"agree": 4, "disagree": 0}, "on_each_pair's_order": {"agree": 5, "disagree": 0, "too_close_to_tell": 1}, "mean_difference": 0.0375, "mean_absolute_difference_as_percent_of_the_mean_size": 1.2, "mean_absolute_difference_in_changes_between_members_as_percent_of_their_mean_size": 11.5}, "CCSD(T) against ωB97M-V": {"on_each_member's_sign": {"agree": 4, "disagree": 0}, "on_each_pair's_order": {"agree": 5, "disagree": 0, "too_close_to_tell": 1}, "mean_difference": 0.0525, "mean_absolute_difference_as_percent_of_the_mean_size": 1.7, "mean_absolute_difference_in_changes_between_members_as_percent_of_their_mean_size": 32.1}}}, {"quantity": "the threshold at 0 K of dissociative ionisation, in eV", "methods_and_checks": ["A threshold is the least energy that an electron has to bring for the parts at rest, with no barrier or resonance calculated, and a negative one means that the step gives out energy. Single points in PySCF, in a triple-zeta basis with diffuse functions (quadruple zeta for CCSD(T)), on ωB97X-D3(BJ) structures, with a shared spin–orbit shift and, unless the value is vertical, zero-point energy. A member may never have been made. Each ion has the lowest form that any start reached. Other isomers weren't searched for, and may lie lower. The check that follows covers only the members that are marked as within it. On 16 measured thresholds of dissociative ionisation (of halomethanes, three hydrides and three carbonyls), ωB97M-V is off by a mean of 0.25 eV (2.1%), which passes the limit of 3% that was set beforehand, as do its trends."], "members": [{"member": "e⁻ + GeH2(NH2)2 → GeH2(NH2)⁺ + NH2 + 2 e⁻ (X = H)", "ωB97M-V": 10.38, "PBE0-D3(BJ)": 10.34, "r²SCAN-D4": 10.29, "B2GP-PLYP-D3(BJ)": 10.36, "CCSD(T)": 10.45}, {"member": "e⁻ + GeMe2(NH2)2 → GeMe2(NH2)⁺ + NH2 + 2 e⁻ (X = Me)", "ωB97M-V": 9.64, "PBE0-D3(BJ)": 9.54, "r²SCAN-D4": 9.5, "B2GP-PLYP-D3(BJ)": 9.62, "CCSD(T)": 9.75}, {"member": "e⁻ + GeF2(NH2)2 → GeF2(NH2)⁺ + NH2 + 2 e⁻ (X = F)", "ωB97M-V": 12.28, "PBE0-D3(BJ)": 12.2, "r²SCAN-D4": 12.13, "B2GP-PLYP-D3(BJ)": 12.27, "CCSD(T)": 12.34}, {"member": "e⁻ + GeCl2(NH2)2 → GeCl2(NH2)⁺ + NH2 + 2 e⁻ (X = Cl)", "ωB97M-V": 11.28, "PBE0-D3(BJ)": 11.19, "r²SCAN-D4": 11.14, "B2GP-PLYP-D3(BJ)": 11.25, "CCSD(T)": 11.34}], "agreement": {"margin": 0.05, "all methods": {"on_each_member's_sign": {"agree": 4, "disagree": 0}, "on_each_pair's_order": {"agree": 6, "disagree": 0}}, "PBE0-D3(BJ) against ωB97M-V": {"on_each_member's_sign": {"agree": 4, "disagree": 0}, "on_each_pair's_order": {"agree": 6, "disagree": 0}, "mean_difference": -0.0775, "mean_absolute_difference_as_percent_of_the_mean_size": 0.7, "mean_absolute_difference_in_changes_between_members_as_percent_of_their_mean_size": 2.2}, "r²SCAN-D4 against ωB97M-V": {"on_each_member's_sign": {"agree": 4, "disagree": 0}, "on_each_pair's_order": {"agree": 6, "disagree": 0}, "mean_difference": -0.13, "mean_absolute_difference_as_percent_of_the_mean_size": 1.2, "mean_absolute_difference_in_changes_between_members_as_percent_of_their_mean_size": 2.0}, "B2GP-PLYP-D3(BJ) against ωB97M-V": {"on_each_member's_sign": {"agree": 4, "disagree": 0}, "on_each_pair's_order": {"agree": 6, "disagree": 0}, "mean_difference": -0.02, "mean_absolute_difference_as_percent_of_the_mean_size": 0.2, "mean_absolute_difference_in_changes_between_members_as_percent_of_their_mean_size": 0.7}, "CCSD(T) against ωB97M-V": {"on_each_member's_sign": {"agree": 4, "disagree": 0}, "on_each_pair's_order": {"agree": 6, "disagree": 0}, "mean_difference": 0.075, "mean_absolute_difference_as_percent_of_the_mean_size": 0.7, "mean_absolute_difference_in_changes_between_members_as_percent_of_their_mean_size": 1.8}}}, {"quantity": "the threshold at 0 K of dissociative attachment, with the electron on what remains, in eV", "methods_and_checks": ["A threshold is the least energy that an electron has to bring for the parts at rest, with no barrier or resonance calculated, and a negative one means that the step gives out energy. Single points in PySCF, in a triple-zeta basis with diffuse functions (quadruple zeta for CCSD(T)), on ωB97X-D3(BJ) structures, with a shared spin–orbit shift and, unless the value is vertical, zero-point energy. A member may never have been made. Each ion has the lowest form that any start reached. Other isomers weren't searched for, and may lie lower. Thresholds of attachment aren't checked against measurements."], "members": [{"member": "e⁻ + GeH2(NH2)2 → GeH2(NH2)⁻ + NH2 (X = H)", "ωB97M-V": 2.16, "PBE0-D3(BJ)": 2.15, "r²SCAN-D4": 2.03, "B2GP-PLYP-D3(BJ)": 2.27, "CCSD(T)": 2.24}, {"member": "e⁻ + GeMe2(NH2)2 → GeMe2(NH2)⁻ + NH2 (X = Me)", "ωB97M-V": 2.48, "PBE0-D3(BJ)": 2.49, "r²SCAN-D4": 2.35, "B2GP-PLYP-D3(BJ)": 2.54, "CCSD(T)": 2.52}, {"member": "e⁻ + GeF2(NH2)2 → GeF2(NH2)⁻ + NH2 (X = F)", "ωB97M-V": 0.94, "PBE0-D3(BJ)": 0.99, "r²SCAN-D4": 0.88, "B2GP-PLYP-D3(BJ)": 1.04, "CCSD(T)": 1.1}, {"member": "e⁻ + GeCl2(NH2)2 → GeCl2(NH2)⁻ + NH2 (X = Cl)", "ωB97M-V": 0.46, "PBE0-D3(BJ)": 0.5, "r²SCAN-D4": 0.39, "B2GP-PLYP-D3(BJ)": 0.55, "CCSD(T)": 0.6}], "agreement": {"margin": 0.05, "all methods": {"on_each_member's_sign": {"agree": 4, "disagree": 0}, "on_each_pair's_order": {"agree": 6, "disagree": 0}}, "PBE0-D3(BJ) against ωB97M-V": {"on_each_member's_sign": {"agree": 4, "disagree": 0}, "on_each_pair's_order": {"agree": 6, "disagree": 0}, "mean_difference": 0.0225, "mean_absolute_difference_as_percent_of_the_mean_size": 1.8, "mean_absolute_difference_in_changes_between_members_as_percent_of_their_mean_size": 2.9}, "r²SCAN-D4 against ωB97M-V": {"on_each_member's_sign": {"agree": 4, "disagree": 0}, "on_each_pair's_order": {"agree": 6, "disagree": 0}, "mean_difference": -0.0975, "mean_absolute_difference_as_percent_of_the_mean_size": 6.5, "mean_absolute_difference_in_changes_between_members_as_percent_of_their_mean_size": 3.7}, "B2GP-PLYP-D3(BJ) against ωB97M-V": {"on_each_member's_sign": {"agree": 4, "disagree": 0}, "on_each_pair's_order": {"agree": 6, "disagree": 0}, "mean_difference": 0.09, "mean_absolute_difference_as_percent_of_the_mean_size": 6.0, "mean_absolute_difference_in_changes_between_members_as_percent_of_their_mean_size": 2.2}, "CCSD(T) against ωB97M-V": {"on_each_member's_sign": {"agree": 4, "disagree": 0}, "on_each_pair's_order": {"agree": 6, "disagree": 0}, "mean_difference": 0.105, "mean_absolute_difference_as_percent_of_the_mean_size": 7.0, "mean_absolute_difference_in_changes_between_members_as_percent_of_their_mean_size": 5.8}}}]}